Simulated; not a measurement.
{"formula": "Ga2O3", "space_group": "C2/m", "property": "the electronic permittivity and Born charges in a chosen functional, on the same structure", "method": {"name": "the electrons' response, starting from the crystal as relaxed in r²SCAN", "program": "our DFT code", "settings": {"functional": "hse06"}, "run_in": "HSE06", "as_run": ["Our DFT code calculated the response to a field by perturbation theory in HSE06, on the structure from r²SCAN."], "by_quantity": ["birefringence: HSE06, on the structure from r²SCAN, of the electrons alone, at long wavelengths; in size", "electronic permittivity: HSE06, on the structure from r²SCAN", "refractive index: HSE06, on the structure from r²SCAN, of the electrons alone, at long wavelengths"], "in_general": "Perturbation theory in the chosen functional, with no U, gives the electrons' response to a uniform field, with local fields and exchange and correlation. The structure and magnetic order stay the ground state's, so a difference between functionals is the electrons' alone. Against about 20 crystals' measurements, the mean permittivity in PBEsol was typically 10% high, in r²SCAN 4% high and in HSE06 2% off, more at narrow gaps. Our DFT code, or in a repeat VASP, gives the permittivity and the Born charges, and our own scripts impose the crystal's symmetry and the charges' sum rule, and take square roots for the indices."}, "notes": ["Our DFT code calculated the response to a field by perturbation theory in HSE06, on the structure from r²SCAN."], "values": {"electronic_permittivity_in_HSE06": 3.59, "refractive_index_in_HSE06": 1.894, "birefringence_in_HSE06": 0.036}, "structure": {"cell": {"a": 12.257, "b": 3.039, "c": 5.808, "beta": 103.8}, "sites": [["Ga", "4i", 0.0905, 0, 0.2948], ["Ga", "4i", 0.3413, 0, 0.1855], ["O", "4i", 0.1642, 0, 0.6091], ["O", "4i", 0.1733, 0, 0.0635], ["O", "4i", 0.4963, 0, 0.7562]], "relaxed_in": "r²SCAN", "starting_structure": "a measured one from the Crystallography Open Database"}, "notes_on_the_results": {"notes": ["Electronic permittivity ε∞, with the ions held: 3.65 along b, and from 3.51 to 3.61 in the plane of a and c, with a mean of 3.59. Well below the gap and above the vibrations, the mean gives a refractive index of 1.894, and the birefringence is 0.036.", "Born charges in e, as means over directions: Ga1 +2.91 (principal values +2.65, +2.90 and +3.17), Ga2 +3.29, O1 −2.03 (principal values −2.50, −2.12 and −1.48), O2 −2.18 (principal values −2.49, −2.06 and −1.99), O3 −1.99 (principal values −2.33, −2.26 and −1.38)."]}, "run_times": {"this_calculation": ["Our DFT code, HSE06 single point (10 atoms, 24 k-points): 11 s on 16 vCPUs (AMD EPYC).", "Our DFT code, HSE06 DFPT permittivity and Born charges with their ground state, 2 runs (10 atoms): 3.4 min (24 k-points) and 16 min (96 k-points) on 16 vCPUs.", "Together these used 5.1 vCPU-hours."]}}